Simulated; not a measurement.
{"formula": "Zr5GaSi3", "space_group": "P6_3/mcm", "property": "optical response and colour of a metal", "method": {"name": "r²SCAN", "program": "dft", "known_error": "In our tests on 21 metals, its reflectance near 633 nm missed the measured one by 4 percentage points in the median, but by 19 to 28 in copper, TiN and AuAl₂, and in an earlier test by 38 in VN."}, "notes": ["The spectrum is that of independent particles, without local fields or spin–orbit coupling. The free electrons' damping isn't calculated, but taken as 0.1 eV. The transitions between bands are smeared by 0.1 eV, and their lifetimes, which would smooth peaks and dips, are left out.", "A reflectance is a flat surface's at normal incidence, and the colour is that of its mirror reflection in daylight. They and ε are means over polarisations. The film is free-standing and has that mean ε, and the sunlight is AM1.5G. The sphere is far smaller than the wavelength, and a value for a range is a mean over photon energy.", "The lowest plasmon is taken as the first energy at which ε₁ rises through zero with an ε₂ under 2, or under 5 if that zero is sharp. The strongest peak of energy loss can lie far higher. Over 8 eV ε₁ often grazes zero, so the plasmon can be many eV wide, and another zero could have counted. Its energy hasn't been tested against measurement."], "values": {"unscreened_plasma_energy_of_free_electrons_eV": 2.93, "least_unscreened_plasma_energy_over_polarisations_eV": 2.11, "polarisation_of_plasmon_and_onset": "along c", "lowest_plasmon_eV": 17.31, "interband_onset_eV": null, "reflectance_percent": {"450 nm": 46, "550 nm": 51, "633 nm": 51, "650 nm": 52}, "permittivity_at_633_nm": {"ε1": 5.0, "ε2": 20}, "interband_ε2": {"0.5 eV": 53, "0.75 eV": 32, "1 eV": 25, "1.25 eV": 21, "1.5 eV": 20, "2 eV": 19, "3 eV": 14, "5 eV": 12}, "colour_CIELAB": {"L*": 76, "a*": -2, "b*": 4, "C*": 4}, "sunlight_absorbed_by_an_opaque_piece_percent": 47, "daylight_through_a_10_nm_film_percent": 23, "width_of_hyperbolic_range_eV": 0.0, "absorption_of_a_small_sphere_in_water_um2_per_um3": {"400 to 700 nm": 14, "700 to 1350 nm": 5.3}, "mean_interband_ε2_from_800_to_2500_nm": 28}, "structure": {"cell": {"a": 8.235, "c": 5.672}, "sites": [["Zr", "4d", "1/3", "2/3", 0], ["Zr", "6g", 0.2756, 0, 0.25], ["Ga", "2b", 0, 0, 0], ["Si", "6g", 0.6147, 0, 0.25]], "relaxed_in": "r²SCAN", "starting_structure": "a guess, made by putting other elements into another crystal's structure, and relaxing or resizing it with learned potentials"}, "ground_state": {"method": "r²SCAN", "program": "dft", "energy_above_hull_meV_per_atom": 108, "magnetic_order": "none"}, "notes_on_the_results": {"notes": ["The free electrons' plasma energy is 2.93 eV (2.1 across c and 4.1 along c). The plasmon is given for light polarised along c, where the crystal conducts best. That polarisation's ε₁ first rises through zero at 2.23 eV, but with an ε₂ of 15 that is too damped to count as a plasmon. The lowest zero that is sharp, or has little loss, is the plasmon at 17.31 eV.", "For light polarised along c, the ε₂ of the transitions between bands is already over 1 at 0.3 eV, the lowest energy that is looked at, so no onset is given. A clear window, in which it stays under 1 just above the plasmon, is looked for only where the plasmon lies under 5 eV.", "At 633 nm, by axis, ε is 9.0 + 21i across c and −2.9 + 18i along c. Depending on the polarisation, it reflects 50% across c and 55% along c, a contrast of 6 points by the unrounded values.", "The absorption of a small sphere of it in water has no strong, clear peak between 0.5 and 5 eV, but rises to 40 μm² per μm³ by 5 eV. The sphere's plasmon needs ε₁ near −3.5 and a small ε₂.", "From 0.65 eV to 2.23 eV, ε₁ is negative for one polarisation and positive for another, and that is the widest of several such stretches. But to count as hyperbolic it has to be larger in size than ε₂ in both, and no such range is 0.05 eV wide. Within that stretch it comes nearest at 1.21 eV, where ε is 8.7 + 21i across c and −10 + 24i along c."]}, "run_times": {"this_property": ["r²SCAN single point with independent-particle optics (18 atoms, 216 k-points, 233 bands, k·p interpolation between the k-points): 3.7 min on 4 vCPUs (Intel Xeon)."]}}